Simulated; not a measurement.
{"formula": "Tl2Te3", "space_group": "Cc", "property": "relaxed structure and ground state", "method": {"name": "r²SCAN", "program": "dft", "spin_orbit_shift_from": {"band gap": "r²SCAN+SOC", "formation energy": "r²SCAN+SOC"}, "in_general": "The crystal is relaxed with density functional theory in a plane-wave PAW code, using r²SCAN, a meta-GGA functional, with spin. DFT starts from a learned potential's guess (PET-MAD or PET-OMat) where that lies near the starting structure, and from the starting structure too where the guess goes far. A few collinear magnetic orders are tried wherever a moment survives, and the relaxation keeps the starting symmetry unless such an order lowers it. All this is at 0 K, for perfectly ordered crystals, without zero-point energy, spin–orbit coupling, a Hubbard U or long-range dispersion forces."}, "values": {"volume_Å3_per_atom": 36.59, "density_g_per_cm3": 7.18, "formation_energy_eV_per_atom": -0.202, "cohesive_energy_eV_per_atom": 2.4, "band_gap_eV": 0.66, "least_direct_gap_eV": 0.91, "formation_energy_with_spin_orbit_eV_per_atom": -0.152, "band_gap_with_spin_orbit_eV": 0.46, "magnetic_order": "none"}, "structure": {"cell": {"a": 12.121, "b": 6.849, "c": 10.433, "beta": 122.34}, "sites": [["Tl", "4a", 0, -0.0003, 0], ["Tl", "4a", 0.0754, 0.4154, 0.7514], ["Te", "4a", 0.2732, 0.2372, 0.5304], ["Te", "4a", 0.2894, 0.3556, 0.1429], ["Te", "4a", 0.3287, 0.049, 0.799]], "relaxed_in": "r²SCAN", "starting_structure": "a calculated one from the Materials Project", "before_relaxation": {"space_group": "Cc", "cell": {"a": 12.097, "b": 6.817, "c": 10.457, "beta": 122.33}, "sites": [["Tl", "4a", 0, 0.005, 0], ["Tl", "4a", 0.0784, 0.4161, 0.7489], ["Te", "4a", 0.2714, 0.2302, 0.5261], ["Te", "4a", 0.2907, 0.3603, 0.1401], ["Te", "4a", 0.3293, 0.0441, 0.7971]]}}, "notes_on_the_results": {"notes": ["Relaxed Tl₂Te₃: space group Cc, 10 atoms in the primitive cell, 36.59 Å³ per atom, 7.18 g/cm³", "Neighbours: Tl1 has 7 Te at 3.35 to 3.86 Å and 1 Tl at 3.64 Å [1 more Te at 4.27 Å]. Tl2 has 8 Te at 3.41 to 4.02 Å and 1 Tl at 3.64 Å [1 more Te at 4.30 Å]. Te1 has 2 Te at 2.82 and 2.99 Å (96° apart) and 4 Tl at 3.44 to 3.82 Å. Te2 has 2 Te at 2.99 and 3.12 Å and 6 Tl at 3.35 to 3.86 Å. Te3 has 2 Te at 2.82 and 3.12 Å and 5 Tl at 3.41 to 4.02 Å.", "DFT ends in this structure both from the starting structure and from a learned potential's guess.", "Formation energy: −0.202 eV per atom, from hcp Tl (space group P6_3/mmc) and trigonal Te (space group P3_121).", "Magnetism: no moments survive from a start with parallel spins.", "Band gap (r²SCAN): 0.66 eV, indirect, from a point near k = (0.42, 0, −0.53) to a point near k = (0, 0.43, 0). The least direct gap is 0.91 eV, at a point near k = (0.04, 0.54, 0). Here k is in the reciprocal axes of the conventional cell.", "Band gap in r²SCAN, with spin–orbit coupling: 0.46 eV, against 0.66 eV without it. With it the least direct gap is 0.78 eV.", "In r²SCAN the coupling raises the formation energy by 0.050 eV per atom, to −0.152."]}, "run_times": {"this_calculation": ["r²SCAN single point, 3 runs (10 atoms): from 8 s (32 k-points) to 20 s (30 k-points, spin-polarised) on 4 vCPUs (AMD EPYC), summing to 47 s.", "r²SCAN relaxation, 4 runs (10 atoms): from 5 s (36 k-points, 2 steps) to 46 s (63 k-points, 11 steps) on 16 vCPUs, summing to 68 s.", "r²SCAN single point with band energies (10 atoms, 60 k-points, bands at 115 k-points): 13 s on 16 vCPUs (AMD EPYC).", "r²SCAN single point with band energies, 2 runs (10 atoms, 60 k-points): 19 s (bands at 30 k-points) and 21 s (bands at 39 k-points) on 4 vCPUs (AMD EPYC).", "r²SCAN+SOC single point with band energies, 2 runs (10 atoms, 32 k-points): 30 s (with a search for the band edges over many further k-points) and 44 s (bands at 15 k-points) on 16 vCPUs.", "Together these used 47 vCPU-minutes."]}}